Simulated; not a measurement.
{"material": "amorphous SiO₂/largely crystalline HfO₂ with an oxide layer of 50% Cs and 50% Tl", "family": "dipole layers between amorphous silica and largely crystalline hafnia", "design": {"dopant": "Tl", "codopant": "Cs", "share": 50}, "added_cations_1e14_per_cm2": {"Cs": 3.63, "Tl": 3.63}, "method": "Learned potentials made this structure. NEP89 quenched the two films, and PET-MAD relaxed them, and then, with every mass set to 25 u, melted the middle of the stack at 5000 K, held it at 3200 K for 4.5 ps, cooled it to 1400 K in 9 ps and then to 100 K, and relaxed it. r²SCAN at 500 eV (PAW, Γ point, dipole correction) then relaxed it for up to 12 steps, towards 0.12 eV/Å. Atoms tagged 0 stayed where the potentials put them, and those tagged 2 moved as one body. The undoped stacks' and crystalline oxides' values were calculated beforehand in the DFT code, with the same PAW files. A threshold shift is the vacuum step of a blank, which is the same stack with a layer of HfO₂, less this stack's.", "check_against_measurements": "This method missed its check: for six elements, differences between mean shifts were 0.32 V off, where 0.25 was allowed and predicting no change gives 0.44. That supports a large change's direction, and not its size. The other quantities are unchecked. No measured shift was compared for Cs. No measured shift was compared for Tl.", "limits": "There is no silicon channel, gate metal or fixed charge, and the layer was put at the interface by hand. The potentials have no explicit long-range electrostatics. PET-MAD's energies favour large dipoles more than r²SCAN's do, so it probably exaggerates differences between layers. The slab's free faces can set its gap. The melt's height is fixed by an assumed volume for each oxide, which the added thickness mostly repeats.", "note": "This is one small glass. Its step scatters from glass to glass by 0.6 to 1.2 V, depending on the layer, so only the mean of many is a prediction. A state's shares are as the DFT code divides it among the atoms, and another division would give other shares.", "zero_of_the_shifts": "The blank only adds HfO₂ to HfO₂, which should shift nothing, yet its vacuum step lies 0.26 ± 0.05 V from that of the stack with no layer, for an unknown cause. So the zero of these shifts is unsure by about that much, and those from the blank were mostly more negative than the measured ones.", "threshold_shift_of_all_cells_V": {"mean": -1.722, "standard_error": 0.103, "cells": 122, "mean_from_the_stack_with_no_layer": -1.457}, "r2SCAN": {"vacuum_step_hafnia_less_silica_eV": 0.734, "slab_gap_eV": 2.583, "highest_filled_state_shares": {"O": 0.65, "Si": 0.0, "Hf": 0.03, "Tl": 0.29, "Cs": 0.02}, "lowest_empty_state_shares": {"O": 0.31, "Si": 0.01, "Hf": 0.07, "Tl": 0.52, "Cs": 0.09}, "threshold_shift_V": -2.148, "largest_force_left_eV_per_angstrom": 0.114, "dopants": {"Cs": {"effective_coordination_number": 4.3, "oxygen_bond_angstrom": 3.121, "share_of_its_oxygens_on_Si": 0.53, "share_of_its_oxygens_on_Hf": 0.47}, "Tl": {"effective_coordination_number": 2.27, "oxygen_bond_angstrom": 2.377, "share_of_its_oxygens_on_Si": 0.14, "share_of_its_oxygens_on_Hf": 0.86}}, "Si_O_Si_bridges": 47, "oxygens_on_one_Si": 2, "O_O_bonds": 0}, "structure_from_the_learned_potentials": {"cell_angstrom": [10.5, 10.5, 30.0], "elements": "O O O O O Si Si O Si Si Si O Si Si O O O Si O Si Si O O Si Si Si O O O O O Si O O O O O O O O Si O O O Si O O O O O O O O Si O O O Si Si O Si Si Si O Si O Si O O O O O Hf O O O Hf O Hf O O O O O O O Hf O O O Hf Hf O O O O Hf O O O O O O Hf Hf O Hf O Hf O O Hf O O Hf Hf O O Hf O Hf O Hf O Hf O Hf O O Hf O Hf O O Hf O O O O O O O Hf Hf O Tl Cs O Tl Tl O O Cs Cs Cs Tl", "tags": "101011000000111100101101001100010011001110100001010111001011010010110110211222221212112212212221212111111112222111222112211211122212121221211211111111111111", "positions_angstrom": [[9.781, 7.263, 10.696], [6.463, 9.793, 5.391], [8.354, 5.834, 12.404], [7.145, 3.904, 5.772], [5.766, 5.09, 12.581], [9.277, 0.755, 9.113], [5.062, 9.721, 6.229], [4.737, 3.018, 6.315], [2.286, 0.317, 6.308], [1.471, 7.931, 7.578], [6.609, 5.971, 8.664], [3.157, 4.156, 8.045], [2.138, 5.68, 11.906], [9.651, 5.806, 11.405], [1.208, 8.171, 9.171], [3.118, 4.604, 12.616], [5.326, 6.929, 8.29], [5.747, 4.28, 6.507], [0.803, 8.453, 14.281], [3.699, 2.698, 7.505], [0.142, 8.602, 10.3], [4.829, 3.065, 11.229], [3.79, 0.089, 5.673], [4.636, 3.89, 12.655], [8.681, 3.822, 6.34], [6.807, 9.943, 8.658], [9.743, 9.89, 9.861], [4.229, 8.661, 10.933], [4.597, 8.189, 6.119], [6.177, 4.528, 8.057], [0.676, 4.201, 8.684], [3.912, 2.172, 10.25], [8.748, 3.639, 7.96], [8.982, 10.395, 5.452], [0.531, 5.355, 12.168], [6.771, 5.896, 10.255], [1.889, 9.407, 7.02], [8.011, 6.479, 7.943], [9.784, 2.122, 9.875], [7.64, 0.785, 9.093], [2.156, 4.268, 9.303], [4.516, 2.015, 8.724], [4.786, 3.017, 13.952], [9.978, 0.842, 7.668], [9.97, 1.032, 6.052], [5.452, 10.163, 7.768], [8.366, 7.775, 5.629], [2.439, 2.909, 10.174], [2.732, 6.909, 7.325], [0.871, 9.12, 11.641], [0.962, 0.732, 5.444], [2.886, 9.684, 13.053], [3.51, 0.775, 10.986], [1.645, 8.54, 12.974], [9.45, 2.54, 5.693], [2.49, 1.681, 7.182], [6.461, 7.594, 12.203], [7.912, 9.303, 5.97], [5.824, 8.772, 11.32], [6.674, 9.05, 9.992], [9.066, 6.73, 6.684], [6.822, 6.043, 11.857], [4.341, 6.862, 6.98], [4.889, 5.607, 6.075], [3.929, 9.992, 11.864], [9.337, 5.275, 6.002], [9.749, 3.628, 9.208], [5.535, 10.08, 12.318], [0.046, 7.358, 7.014], [2.352, 5.545, 10.283], [9.277, 4.628, 10.371], [7.828, 9.237, 7.604], [9.607, 9.387, 23.069], [6.552, 7.526, 18.812], [1.285, 4.251, 18.855], [0.22, 0.637, 22.79], [6.939, 7.637, 24.16], [5.787, 2.387, 24.599], [4.348, 2.385, 23.08], [2.979, 9.379, 24.542], [5.157, 2.398, 17.071], [0.535, 5.888, 24.605], [4.034, 4.242, 18.95], [5.788, 5.89, 24.599], [4.081, 2.411, 20.893], [5.035, 9.498, 17.023], [6.939, 4.138, 24.165], [2.978, 5.882, 24.553], [4.081, 9.362, 20.846], [0.221, 4.135, 22.793], [9.604, 2.387, 23.072], [2.749, 7.649, 20.468], [2.942, 0.636, 22.594], [5.468, 4.135, 22.783], [2.979, 2.378, 24.558], [1.554, 9.357, 20.793], [9.606, 5.887, 23.068], [1.293, 7.632, 18.88], [0.536, 2.384, 24.609], [9.345, 2.412, 20.824], [6.843, 9.359, 20.574], [9.301, 0.51, 18.964], [1.589, 5.893, 20.785], [5.341, 2.389, 19.086], [0.137, 5.918, 19.408], [10.428, 2.509, 17.103], [0.113, 9.355, 19.399], [5.469, 7.633, 22.774], [4.35, 5.883, 23.079], [2.945, 7.623, 22.594], [8.226, 2.391, 24.537], [7.905, 7.646, 20.409], [3.999, 0.675, 18.963], [4.107, 5.886, 20.971], [1.687, 7.632, 24.179], [1.686, 4.132, 24.185], [8.195, 4.137, 22.58], [6.828, 5.885, 20.779], [7.927, 4.121, 20.446], [8.195, 0.641, 22.58], [6.936, 0.638, 24.163], [1.577, 2.378, 20.553], [2.708, 0.626, 20.469], [8.226, 9.388, 24.53], [2.708, 4.112, 20.451], [9.266, 4.31, 18.911], [5.34, 9.373, 18.956], [2.943, 4.125, 22.601], [0.536, 9.385, 24.606], [4.352, 9.384, 23.071], [6.532, 0.654, 18.848], [1.688, 0.633, 24.181], [1.286, 0.504, 18.883], [0.223, 7.638, 22.785], [7.875, 0.632, 20.408], [5.788, 9.387, 24.593], [8.227, 5.891, 24.532], [6.554, 4.212, 18.848], [8.197, 7.635, 22.578], [2.402, 7.141, 12.513], [6.822, 2.408, 20.621], [5.466, 0.637, 22.778], [0.08, 2.249, 19.108], [5.369, 5.883, 19.366], [9.35, 9.335, 20.954], [5.138, 4.376, 15.985], [8.75, 7.693, 15.821], [9.326, 7.634, 18.903], [3.41, 0.736, 16.604], [1.818, 3.703, 16.531], [4.046, 7.505, 18.941], [9.361, 5.906, 20.95], [0.982, 1.751, 12.82], [3.03, 7.582, 16.199], [6.628, 0.725, 15.28], [8.521, 3.777, 16.719]]}, "structure_after_r2SCAN": {"cell_angstrom": [10.5, 10.5, 30.0], "elements": "O O O O O Si Si O Si Si Si O Si Si O O O Si O Si Si O O Si Si Si O O O O O Si O O O O O O O O Si O O O Si O O O O O O O O Si O O O Si Si O Si Si Si O Si O Si O O O O O Hf O O O Hf O Hf O O O O O O O Hf O O O Hf Hf O O O O Hf O O O O O O Hf Hf O Hf O Hf O O Hf O O Hf Hf O O Hf O Hf O Hf O Hf O Hf O O Hf O Hf O O Hf O O O O O O O Hf Hf O Tl Cs O Tl Tl O O Cs Cs Cs Tl", "tags": "101011000000111100101101001100010011001110100001010111001011010010110110211222221212112212212221212111111112222111222112211211122212121221211211111111111111", "positions_angstrom": [[9.806, 7.296, 10.708], [6.463, 9.793, 5.391], [8.368, 5.852, 12.383], [7.145, 3.904, 5.772], [5.764, 5.123, 12.531], [9.282, 0.765, 9.125], [5.062, 9.721, 6.229], [4.737, 3.018, 6.315], [2.286, 0.317, 6.308], [1.471, 7.931, 7.578], [6.609, 5.971, 8.664], [3.157, 4.156, 8.045], [2.144, 5.694, 11.898], [9.669, 5.829, 11.398], [1.213, 8.181, 9.158], [3.135, 4.626, 12.593], [5.326, 6.929, 8.29], [5.747, 4.28, 6.507], [0.858, 8.592, 14.262], [3.699, 2.698, 7.505], [0.167, 8.628, 10.304], [4.83, 3.136, 11.151], [3.79, 0.089, 5.673], [4.648, 3.914, 12.603], [8.681, 3.822, 6.34], [6.807, 9.943, 8.658], [9.745, 9.891, 9.846], [4.258, 8.686, 10.896], [4.597, 8.189, 6.119], [6.177, 4.528, 8.057], [0.676, 4.201, 8.684], [3.899, 2.196, 10.245], [8.748, 3.639, 7.96], [8.982, 10.395, 5.452], [0.541, 5.377, 12.155], [6.79, 5.92, 10.242], [1.889, 9.407, 7.02], [8.011, 6.479, 7.943], [9.765, 2.137, 9.867], [7.641, 0.784, 9.082], [2.153, 4.265, 9.309], [4.516, 2.015, 8.724], [4.856, 3.006, 13.851], [9.978, 0.842, 7.668], [9.97, 1.032, 6.052], [5.452, 10.163, 7.768], [8.366, 7.775, 5.629], [2.424, 2.901, 10.155], [2.732, 6.909, 7.325], [0.938, 9.155, 11.606], [0.962, 0.732, 5.444], [2.97, 9.681, 13.041], [3.556, 0.796, 10.974], [1.69, 8.587, 12.953], [9.45, 2.54, 5.693], [2.49, 1.681, 7.182], [6.476, 7.611, 12.19], [7.912, 9.303, 5.97], [5.847, 8.779, 11.302], [6.701, 9.029, 9.97], [9.066, 6.73, 6.684], [6.841, 6.063, 11.848], [4.341, 6.862, 6.98], [4.889, 5.607, 6.075], [3.971, 10.017, 11.836], [9.337, 5.275, 6.002], [9.749, 3.637, 9.216], [5.586, 10.107, 12.261], [0.046, 7.358, 7.014], [2.356, 5.554, 10.269], [9.281, 4.673, 10.342], [7.828, 9.237, 7.604], [10.314, 9.684, 22.622], [7.273, 7.799, 18.383], [1.983, 4.545, 18.445], [0.927, 0.934, 22.342], [7.646, 7.933, 23.713], [6.495, 2.684, 24.152], [5.055, 2.682, 22.632], [3.686, 9.675, 24.094], [5.868, 2.626, 16.677], [1.242, 6.184, 24.158], [4.726, 4.54, 18.486], [6.495, 6.187, 24.152], [4.789, 2.71, 20.438], [5.841, 9.734, 16.597], [7.647, 4.434, 23.718], [3.685, 6.178, 24.106], [4.785, 9.651, 20.406], [0.928, 4.432, 22.345], [10.312, 2.684, 22.624], [3.449, 7.948, 20.03], [3.649, 0.932, 22.147], [6.175, 4.432, 22.336], [3.686, 2.674, 24.111], [2.252, 9.659, 20.344], [10.313, 6.184, 22.621], [2.011, 7.936, 18.442], [1.243, 2.681, 24.162], [10.064, 2.726, 20.358], [7.551, 9.647, 20.123], [10.024, 0.831, 18.506], [2.286, 6.199, 20.339], [6.069, 2.661, 18.703], [0.84, 6.228, 18.966], [11.216, 2.853, 16.619], [0.826, 9.658, 18.945], [6.176, 7.93, 22.326], [5.058, 6.18, 22.631], [3.652, 7.92, 22.146], [8.934, 2.687, 24.09], [8.621, 7.935, 19.99], [4.725, 0.937, 18.541], [4.802, 6.172, 20.521], [2.395, 7.929, 23.731], [2.393, 4.429, 23.738], [8.903, 4.434, 22.133], [7.528, 6.173, 20.347], [8.646, 4.417, 20.006], [8.902, 0.938, 22.133], [7.643, 0.934, 23.715], [2.288, 2.671, 20.106], [3.406, 0.914, 20.036], [8.934, 9.684, 24.082], [3.413, 4.416, 20.017], [9.963, 4.616, 18.432], [6.061, 9.668, 18.562], [3.65, 4.421, 22.154], [1.244, 9.681, 24.159], [5.06, 9.68, 22.624], [7.259, 0.951, 18.432], [2.395, 0.93, 23.733], [2.013, 0.807, 18.423], [0.931, 7.934, 22.337], [8.612, 0.927, 19.972], [6.495, 9.684, 24.145], [8.935, 6.188, 24.085], [7.254, 4.493, 18.415], [8.905, 7.932, 22.13], [2.403, 7.162, 12.494], [7.542, 2.704, 20.203], [6.173, 0.934, 22.33], [0.813, 2.553, 18.664], [6.076, 6.173, 18.948], [10.053, 9.649, 20.495], [5.811, 4.63, 15.742], [8.628, 8.004, 15.81], [10.033, 7.936, 18.483], [4.118, 0.985, 16.239], [2.668, 4.104, 16.218], [4.764, 7.804, 18.51], [10.061, 6.192, 20.494], [1.249, 1.649, 13.898], [3.68, 7.897, 15.84], [7.15, 1.047, 14.703], [9.155, 3.953, 16.329]]}, "run_times": ["melt and quench of 2 cells with the learned potential PET-MAD, 64 runs (156 atoms): 1,880 to 4,487 s each on 4 vCPUs (AMD EPYC, Intel Xeon).", "r²SCAN relaxation, 124 runs (156 atoms): 123 to 1,184 s each on 16 vCPUs (AMD EPYC, Intel Xeon).", "HSE06 single point, 4 runs (156 atoms): 455 to 1,571 s each on 16 vCPUs (AMD EPYC, Intel Xeon)."]}